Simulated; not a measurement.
{"formula": "BaAl2O(BO3)2", "space_group": "R32", "property": "point defect", "of": {"defect": "O vacancy", "site": ["O", "18f", 0.0269, 0.5748, 0.9328]}, "method": {"name": "HSE06 supercell at one k-point, with the atoms held where r²SCAN left them after a search in PBEsol, and corrected for its size", "program": "VASP 6.6.1, with our DFT code for the band gap and the permittivities, and pydefect 0.10.1 for the correction", "known_error": "Seven anion vacancies' levels were 0.5 eV from measured ones on average."}, "notes": ["The remaining notes are on the crystal's structure and ground state.", "The gap in r²SCAN is typically 20 to 30% too narrow, by our tests."], "caution": "Some of these results are doubtful; see the notes after them.", "structure": {"cell": {"a": 5.022, "c": 24.519}, "sites": [["Ba", "3a", 0, 0, 0], ["Al", "6c", 0, 0, 0.4315], ["B", "6c", 0, 0, 0.2632], ["O", "3b", 0, 0, 0.5], ["O", "18f", 0.0269, 0.5748, 0.9328]], "relaxed_in": "r²SCAN", "starting_structure": "a calculated one from the Materials Project"}, "values": {"host_band_gap_eV": 6.39, "stable_charges": [2, 0, -1], "transition_levels": [{"charges": "+2/0", "above_valence_band_eV": 2.64, "below_conduction_band_eV": 3.74}, {"charges": "0/-1", "above_valence_band_eV": 6.13, "below_conduction_band_eV": 0.26}]}, "ground_state": {"method": "r²SCAN", "program": "our DFT code", "energy_above_hull_meV_per_atom": 18, "magnetic_order": "none"}, "notes_on_the_results": {"notes": ["Charges from +2 to −2 were calculated, in a supercell of 48 atoms whose images lie 10.0 Å apart. There, at one mean-value k-point, away from Γ, VASP relaxed ten defect structures with PBEsol, and then, with r²SCAN, the best at each charge that the defect held. A relaxation stops, often at its first step in the second functional, once it is predicted to gain under 4 meV more in the first or 8 meV in the second, and that gain is counted. One that runs out of steps may have up to 50 meV left. The size correction (after Kumagai and Oba) uses a static permittivity of 4.9 to 6.2 by axis. Of two sites it is on the one that is lowest at a charge of +2, by 0.40 eV in PBEsol. Its other charges were started only there, and on another site its levels may differ.", "VASP then ran HSE06 on four of the defect's structures and on the perfect cell, with the atoms held. Those are the states that were stable in r²SCAN or might become so, and the hybrid hasn't tested any other charge. The valence-band top is the perfect cell's highest level, moved by r²SCAN's step from its k-point to the true top, and the gap of 6.4 eV is HSE06's by our DFT code.", "As the Fermi level rises through the gap, the defect's charge goes from +2 to 0, then −1. (+2/0) lies 2.64 eV above the valence-band top and 3.74 eV below the conduction-band bottom. It takes more than one electron at once (negative U), and there the charge +1 lies 0.24 eV higher. (0/−1) lies 6.13 eV above the valence-band top and 0.26 eV below the conduction-band bottom.", "Counting from the valence-band top, the study from r²SCAN's energies, in the same gap, has (+2/0) at 2.61 eV; (0/−1) at 6.06 eV.", "At a charge of +2, its nearest B (at first 1.37 Å away) moves about 0.55 Å outwards. At a charge of 0, its nearest B (at first 1.37 Å away) moves about 0.25 Å inwards. At a charge of −1, with one unpaired electron and 46% of the atoms' spin on one B, its nearest B (at first 1.37 Å away) moves about 0.25 Å inwards.", "HSE06 often makes so wide a gap too narrow, by a few tenths of an eV or, in the widest, by over 2 eV, so levels may lie further from one edge or both than is given, and one just inside the true gap may be missed."]}, "run_times": {"this_property": ["Our DFT code, r²SCAN single point (12 atoms, 64 k-points): 7 s on 4 vCPUs (AMD EPYC).", "Our DFT code, HSE06 single point with band energies (12 atoms, 32 k-points, bands at 1 k-point): 22 s on 16 vCPUs (AMD EPYC).", "Our DFT code, r²SCAN single point with band energies (12 atoms, 108 k-points, bands at 4 k-points): 10 s on 4 vCPUs (AMD EPYC).", "Our DFT code, r²SCAN DFPT Γ-point phonons, permittivity and Born charges with their ground state (12 atoms, 64 k-points, further k-points of its own for the field's response): 19 s on 16 vCPUs (AMD EPYC).", "pydefect, finite-size charge corrections, 16 runs: 2 to 4 s each on 4 vCPUs (AMD EPYC), summing to 42 s.", "Its runs, timed or not, include those on the perfect crystal, and the semilocal search for the defect's structures."]}}